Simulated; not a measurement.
{"formula": "LiTaAs2O6", "space_group": "C2", "property": "relaxed structure and formation energy", "method": {"name": "r²SCAN", "program": "dft", "known_error": "On oxides and halides in our tests, it missed measured formation enthalpies by 0.07 eV per atom and volumes by 1% on average. Its competing phases and elements may have used any of our builds. Put on one zero, their energies agreed within 0.13 meV per atom in nine of ten, but about one magnetic run in fifty ended in another state."}, "notes": ["A learned potential took the relaxation's first steps, and DFT finished it. No distortion of lower symmetry was looked for, except any that an order of spins or orbitals brings, so the crystal may be unstable against one.", "The values with spin–orbit coupling rest on a further run, with no atom moved. All the others leave it out.", "The hull is built from a list of measured and predicted phases of these elements, in the same method. Most of those were relaxed by a learned potential and then loosely by DFT, which in a few left the potential's cell as it was.", "In our tests the cohesive energies of 22 transition metals missed by 0.4 eV per atom on average, and a compound carries its elements' errors in proportion.", "A label such as O1 counts that element's sites, in the structure's order.", "The formation energy is relative to bcc Li, bcc Ta, black As (not its usual form) and O₂ molecules.", "Our list of phases has no other structure of this formula, so none was compared.", "In a wide-gap oxide of Ti, V, Nb, Ta, Mo or W, the gap in r²SCAN is typically 0 to 15% below the measured edge of absorption, by our tests."], "structure": {"cell": {"a": 9.281, "b": 6.257, "c": 6.009, "beta": 127.89}, "sites": [["Li", "2a", 0, 0, 0], ["Ta", "2b", 0, 0.4158, 0.5], ["As", "4c", 0.2506, 0.0644, 0.6915], ["O", "4c", 0.0639, 0.6108, 0.3298], ["O", "4c", 0.066, 0.1506, 0.3469], ["O", "4c", 0.2472, 0.8345, 0.1889]], "relaxed_in": "r²SCAN", "before_relaxation": {"source": "a calculated one from the Alexandria database", "space_group": "C2", "cell": {"a": 9.328, "b": 6.474, "c": 6.067, "beta": 127.48}, "sites": [["Li", "2a", 0, 0, 0], ["Ta", "2b", 0, 0.4129, 0.5], ["As", "4c", 0.2483, 0.0675, 0.691], ["O", "4c", 0.0624, 0.6049, 0.3294], ["O", "4c", 0.0649, 0.1527, 0.3448], ["O", "4c", 0.2474, 0.8349, 0.191]]}}, "values": {"formation_energy_eV_per_atom": -2.03, "energy_above_hull_meV_per_atom": 75, "cohesive_energy_eV_per_atom": 5.26, "band_gap_eV": 4.19, "gap_is_direct": false, "least_direct_gap_eV": 4.24, "density_g_per_cm3": 5.23, "volume_Å3_per_atom": 13.77, "magnetic_order": "none", "formation_energy_with_spin_orbit_eV_per_atom": -2.028, "band_gap_with_spin_orbit_eV": 4.12, "least_direct_gap_with_spin_orbit_eV": 4.17, "dimensions_of_bonding": 3, "is_polar": true, "nearest_neighbours_Å": {"As–O": 1.78, "Ta–O": 1.91, "Li–O": 2.01}, "neighbours": {"Li": "4 O (2 at 2.01 and 2 at 2.10 Å) [LiO₄ tetrahedron, angles 98 to 124°]", "Ta": "6 O (2 at 1.91, 2 at 1.97 and 2 at 2.16 Å) [TaO₆ octahedron, uneven bonds, angles 74 to 104°]", "As": "3 O (1 at 1.78 and 2 at 1.83 Å) [AsO₃ trigonal pyramid]", "O1": "1 As at 1.83 Å and 1 Ta at 1.91 Å (As–O–Ta 124°)", "O2": "1 As at 1.78 Å, 1 Li at 2.01 Å and 1 Ta at 2.16 Å", "O3": "1 As at 1.83 Å, 1 Ta at 1.97 Å and 1 Li at 2.10 Å"}, "shortest_distances_of_other_pairs_Å": {"Li–Ta": 3.7}, "lowest_mixture_of_other_formulas": [{"formula": "As2O3", "space_group": "P2_1/c", "share_of_atoms": 0.5, "formation_energy_eV_per_atom": -1.265, "structure_is_from": "the Materials Project"}, {"formula": "LiTaO3", "space_group": "R3c", "share_of_atoms": 0.5, "formation_energy_eV_per_atom": -2.946, "structure_is_from": "the Materials Project"}], "energy_above_that_mixture_meV_per_atom": 75}, "notes_on_the_results": {"notes": ["Through its 4 O, Li shares corners with 4 Ta and 4 As. Through its 6 O, Ta shares edges with 2 As, and corners with 4 Li and 2 As. Through its 3 O, As shares an edge with 1 Ta, and corners with 2 Li and 1 Ta.", "No moments survive from a start with parallel spins.", "The band gap is indirect, from a point near k = (0.4, 0, −0.58) to the zone-boundary point k = (0.5, 0.5, 0). The least direct gap lies at the zone-boundary point k = (0, 0, 0.5). Here k is in the reciprocal axes of the conventional cell."]}, "run_times": {"relaxation_and_ground_state": ["The learned potential PET-MAD, first guess at the structure, which DFT may not use (10 atoms): 15 s on 4 vCPUs (Intel Xeon).", "r²SCAN single point, 3 runs (10 atoms): from 7 s (48 k-points) to 25 s (4×4×4 k-mesh, spin-polarised) on 4 vCPUs (Intel Xeon), summing to 56 s.", "r²SCAN relaxation (10 atoms, 4×4×4 k-mesh, 7 steps): 23 s on 4 vCPUs (Intel Xeon).", "r²SCAN single point with band energies, 2 runs (10 atoms, 4×4×4 k-mesh): 28 s (bands at 57 k-points) and 39 s (bands at 146 k-points) on 4 vCPUs (Intel Xeon).", "r²SCAN+SOC single point with band energies (10 atoms, 48 k-points, bands at 12 k-points): 9 s on 16 vCPUs (Intel Xeon).", "Together these used 13 vCPU-minutes."]}}